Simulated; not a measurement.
{"formula": "FeNiP", "space_group": "P4/nmm", "property": "magnetic ground state among collinear orders", "method": {"name": "r²SCAN", "program": "dft", "known_error": "On metals of V to Ni other than oxides and halides in our tests, it told rightly whether a magnet has a net moment or is an antiferromagnet in 82 of 96, made strong magnets' net moments 14% too large on average, and gave moments to 13 of 22 that have no magnetic order. Its competing phases and elements may have used any of our builds. Put on one zero, their energies agreed within 0.13 meV per atom in nine of ten, but about one magnetic run in fifty ended in another state."}, "notes": ["The moments are spins alone, and a site's is that within a sphere whose radius is about 0.4 of its atom's shortest bond.", "The polarisation is averaged over about 0.1 eV.", "Moments that are too large can reverse the polarisation's sign, as they do in iron.", "r²SCAN puts the magnetic metals Cr, Fe and Co too low in energy beside many of their compounds, so one that has been made can seem unstable, most of all where that element is among its competing phases.", "In our tests r²SCAN made most magnetic metals' net moments too large, a few by over half. A weak moment can be several times too large, and even a large one may not be real.", "In square sheets of Fe in tetrahedra, r²SCAN gives moments that are too large, and often a gap. Real crystals with such sheets are mostly metals, with smaller moments or, as in FeSe and LiFeAs, no magnetic order."], "caution": "Some of these results are doubtful; see the notes after them.", "values": {"magnetic_order": "ferrimagnetic", "kind_of_order_is_decided_in_this_method": true, "net_moment_μB_per_formula_unit": 1.18, "magnetisation_T": 0.4, "site_moments_μB": {"Fe": 1.81, "Ni": -0.48, "P": -0.1}, "spin_polarisation_at_fermi_level_percent": 32, "list_of_orders": [{"order": "parallel spins on Fe with Ni opposed", "energy_meV_per_magnetic_atom": 0}, {"order": "spins opposed in none of the Fe–Fe pairs at 2.43 Å and half at 5.77 Å", "energy_meV_per_magnetic_atom": 10.4}, {"order": "spins opposed in none of the Fe–Fe pairs at 2.43 Å and all at 5.77 Å", "energy_meV_per_magnetic_atom": 18.9}, {"order": "spins opposed in 1/4 of the Fe–Fe pairs at 2.43 Å and none at 5.77 Å", "energy_meV_per_magnetic_atom": 81}, {"order": "spins opposed in all of the Fe–Fe pairs at 2.43 Å and none at 5.77 Å", "energy_meV_per_magnetic_atom": 252}]}, "structure": {"origin_choice": 2, "cell": {"a": 3.437, "c": 5.771}, "sites": [["Fe", "2a", 0.75, 0.25, 0], ["Ni", "2c", 0.25, 0.25, 0.3655], ["P", "2c", 0.25, 0.25, 0.7379]], "relaxed_in": "r²SCAN", "starting_structure": "a calculated one from the Alexandria database"}, "ground_state": {"method": "r²SCAN", "program": "dft", "energy_above_hull_meV_per_atom": 101}, "notes_on_the_results": {"notes": ["By their coarse meshes of k-points, the list's energies can be several meV off.", "The crystal lies 101 meV per atom above another structure of this formula, one built by analogy with a form of FeCoP, in space group Pnma.", "Another structure of this formula, one from the Materials Project in space group P-62m, lies 89 meV per atom below the crystal.", "This is the lowest state found from 17 collinear starts. The list's distances and energies, per Fe, are from rougher runs with fewer k-points, on the structure relaxed from parallel spins. With the two compared states relaxed and with the full k-points, the best other state of short period whose large spins aren't parallel (spins opposed in none of the pairs at 2.43 Å and all at 5.77 Å) lies 16.4 meV per Fe higher. An order that turns over less often, as with two layers up and two down, or unevenly, as with one spin in four, lies closer to parallel spins, at +8.0 meV per Fe with the full k-points, but isn't counted as the best other state. The list leaves out further states, from +99 up."]}}